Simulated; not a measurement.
{"formula": "CsGaO2", "space_group": "Pbca", "property": "orbital make-up of the electronic states", "method": {"name": "r²SCAN, with Löwdin's projections of the states", "program": "our DFT code", "known_error": "In our tests on 61 crystals, our DFT code and VASP agreed within 0.05 eV on a centre and 1 point on a share nine times in ten, but another choice of orbitals often changes a share by 10 to 60% of itself, and typically moves a centre by 0.1 eV, or by 0.3 for an early metal's d and 0.7 for a metal's p."}, "notes": ["Our DFT code projects the states on free atoms' orbitals, made orthogonal by Löwdin's method, and our own script averages over energy, so counts and shares are approximate.", "A shell's centre is the mean energy of the middle 80% of its filled states, over all its element's atoms, and its marks are the means around their 10% and 90% points. Its count includes its share of the bonds, so a formally empty shell has one too.", "What a shell has below the lowest energy that is counted, as in the 2s bands of N, O and F, is left out, so its count can be short.", "Energies are from the valence-band top, and states are counted down to −12 eV, or −17 for Cs 5p and Ga 4s. A shell may have gaps between its marks, so its centre is a mean and needn't be a level. Weight in a distant band can pull a mark far out, and the centre too.", "The shares of the highest filled and the lowest empty state are means over any states that are degenerate with them. Those within 0.3 eV can differ, since a flatter band nearby can outweigh that state.", "The empty d shell of Cs isn't projected on, so the other atoms' shares take in part of that weight.", "These states are calculated without spin–orbit coupling, which would split Cs 5p.", "The remaining notes are on the crystal's structure and ground state.", "The gap in r²SCAN is typically 20 to 30% too narrow, by our tests."], "caution": "Some of these results are doubtful; see the notes after them.", "structure": {"cell": {"a": 5.831, "b": 11.713, "c": 16.663}, "sites": [["Cs", "8c", 0.2102, 0.2436, 0.1871], ["Cs", "8c", 0.2489, 0.0074, 0.5627], ["Ga", "8c", 0.2235, 0.2437, 0.4373], ["Ga", "8c", 0.2466, 0.0041, 0.8121], ["O", "8c", 0.0386, 0.5119, 0.2292], ["O", "8c", 0.0593, 0.7242, 0.0146], ["O", "8c", 0.1979, 0.6069, 0.3889], ["O", "8c", 0.2066, 0.1455, 0.859]], "relaxed_in": "r²SCAN", "starting_structure": "a calculated one from the Materials Cloud three-dimensional crystals database, as copied in the data set Massive Atomic Diversity"}, "values": {"filled_shells": {"Cs 5p": {"electrons_per_atom": 5.9, "centre_eV": -6.92, "lower_mark_eV": -7.7, "upper_mark_eV": -5.8}, "Ga 4s": {"electrons_per_atom": 0.5, "centre_eV": -5.28, "lower_mark_eV": -7.4, "upper_mark_eV": -3.4}, "Ga 4p": {"electrons_per_atom": 0.9, "centre_eV": -3.14, "lower_mark_eV": -8.4, "upper_mark_eV": -1.0}, "O 2p": {"electrons_per_atom": 5.1, "centre_eV": -1.28, "lower_mark_eV": -4.3, "upper_mark_eV": -0.2}}, "shares_within_0.3_eV_of_the_valence_band_top_percent": {"O 2p": 96, "the rest": 4}, "shares_within_0.3_eV_of_the_conduction_band_bottom_percent": {"Ga 4s": 25, "O 2p": 9, "Ga 4p": 1, "the rest": 66}, "shares_of_the_highest_filled_state_percent": {"O 2p": 97, "the rest": 3}, "shares_of_the_lowest_empty_state_percent": {"Ga 4s": 24, "O 2p": 6, "the rest": 70}}, "ground_state": {"method": "r²SCAN", "program": "our DFT code", "energy_above_hull_meV_per_atom": 12, "magnetic_order": "none"}, "notes_on_the_results": {"notes": ["The highest energy at which Cs 5p holds most of the states is −6.09 eV, with no empty range between that and the next filled states.", "The rest of the states lies in shells that aren't named, such as most elements' outer s, or in no orbital, as between the atoms. At the conduction-band bottom it is so large that the named shells are a poor description. Most metals' empty p shells aren't projected on, so their neighbours' counts and shares take in part of that weight.", "The remaining notes are on the crystal's structure and ground state.", "The crystal lies 12 meV per atom above another structure of this formula, one built by analogy with a form of CsCoO₂, in space group Cmce."]}, "run_times": {"this_property": ["Our DFT code, r²SCAN single point with density of states (64 atoms, 45 k-points, 200-point k-mesh for the density of states): 15 min on 16 vCPUs (Intel Xeon)."]}}